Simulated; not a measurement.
{"formula": "SrPtSnSi2", "space_group": "I4mm", "property": "band gap", "method": {"name": "HSE06, without phonons or spin–orbit coupling", "program": "dft", "known_error": "In our tests HSE06 closed several narrow gaps, of up to 0.3 eV, and an optical one of 0.75 eV. A zero can also be false where the real crystal has a lower symmetry."}, "notes": ["The remaining notes are on the crystal's structure and ground state.", "r²SCAN puts grey tin, the reference for Sn, about 0.1 eV per atom too far below white tin, the metal (against the real difference in Mehl et al., arXiv:2010.07168). So a metal's formation energy can be about 0.1 eV too high for each Sn atom, as our fit to measured intermetallics also finds, with a wide scatter. That changes its energy above the hull only where elemental Sn is a competing phase."], "values": {"band_gap_eV": 0.0, "band_gap_with_spin_orbit_eV": null}, "structure": {"cell": {"a": 4.513, "c": 10.403}, "sites": [["Sr", "2a", 0, 0, 0], ["Pt", "2a", 0, 0, 0.3423], ["Sn", "2a", 0, 0, 0.6008], ["Si", "4b", 0, 0.5, 0.2535]], "relaxed_in": "r²SCAN", "starting_structure": "a calculated one from the Open Quantum Materials Database"}, "ground_state": {"method": "r²SCAN", "program": "dft", "energy_above_hull_meV_per_atom": 77, "band_gap_eV": 0.0, "band_gap_with_spin_orbit_eV": 0.0, "magnetic_order": "none"}, "notes_on_the_results": {"notes": ["HSE06 with spin–orbit coupling wasn't run, since so plain a metal would have no gap with it either."]}, "run_times": {"this_property": ["HSE06 single point with band energies (5 atoms, 147 k-points, bands at 6 k-points): 8 s on 16 vCPUs (AMD EPYC)."]}}